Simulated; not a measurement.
{"formula": "CaMg2Au8", "space_group": "C2/m", "property": "plasma frequency and Fermi velocity", "method": {"name": "r²SCAN", "program": "The DFT code and BoltzTraP2 26.3.1", "known_error": "In our tests on 28 metals, its plasma frequencies missed the measured ones by 13% in the median and were mostly too high, most of all in the magnets Fe and FeSn, at 1.7 and 2.6 times the measured."}, "notes": ["BoltzTraP2 interpolated the bands from 6132 irreducible k-points. The sums over the Fermi surface are at 300 K, without spin–orbit coupling. The plasma frequency is Drude's, unscreened. All electrons are taken to have one mean free path λ, which isn't calculated. Correlations that make electrons heavier are left out."], "structure": {"cell": {"a": 15.014, "b": 4.105, "c": 6.79, "beta": 107.27}, "sites": [["Ca", "2a", 0, 0, 0], ["Mg", "4i", 0.2776, 0, 0.3435], ["Au", "4i", 0.1029, 0, 0.4595], ["Au", "4i", 0.1821, 0, 0.9116], ["Au", "4i", 0.3537, 0, 0.7923], ["Au", "4i", 0.455, 0, 0.2828]], "relaxed_in": "r²SCAN", "starting_structure": "a calculated one from the Alexandria database"}, "values": {"plasma_frequency_eV": 5.26, "rms_fermi_velocity_1e5_m_per_s": 8.81, "resistivity_times_mean_free_path_1e-16_ohm_m2": 16.8, "lowest_plasma_frequency_eV": 4.58, "highest_plasma_frequency_eV": 5.71, "resistivity_times_mean_free_path_along_best_axis_1e-16_ohm_m2": 14.1, "resistivity_times_mean_free_path_along_worst_axis_1e-16_ohm_m2": 22.1}, "ground_state": {"method": "r²SCAN", "program": "dft", "energy_above_hull_meV_per_atom": 43, "magnetic_order": "none"}, "notes_on_the_results": {"notes": ["The plasma frequency is 5.71 eV at 22° from [10−1], 5.43 along b and 4.58 at 21° from [101], with a root mean square of 5.26. On their own k-mesh, these sums have 0.25 states per eV and atom at the Fermi level.", "The resistivity times λ is 14.1 × 10⁻¹⁶ Ω m² at 21° from [10−1], 16.1 along b and 22.1 at 21° from [101], with a harmonic mean of 16.8."]}, "run_times": {"this_property": ["r²SCAN single point with band energies, 17 runs (11 atoms, 225 k-points): from 16 s (bands at 121 k-points) to 51 s (bands at 320 k-points) on 16 vCPUs, summing to 8.1 min.", "BoltzTraP2, band interpolation and Boltzmann transport, 4 runs (11 atoms): from 10 s (5 bands, 313 irreducible k-points) to 29 s (5 bands, 2,436 irreducible k-points) on 4 vCPUs, summing to 63 s.", "BoltzTraP2, band interpolation and Boltzmann transport (11 atoms, 5 bands, 6,132 irreducible k-points): 85 s on 32 vCPUs (AMD EPYC).", "Together these used 3.0 vCPU-hours."]}}